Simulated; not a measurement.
{"formula": "Y16Mg3Ni4Al", "space_group": "R3m", "property": "orbital make-up of the electronic states", "method": {"name": "r²SCAN, with Löwdin's projections of the states", "program": "our DFT code", "known_error": "In our tests on 61 crystals, our DFT code and VASP agreed within 0.05 eV on a centre and 1 point on a share nine times in ten, but another choice of orbitals often changes a share by 10 to 60% of itself, and typically moves a centre by 0.1 eV, or by 0.3 for an early metal's d and 0.7 for a metal's p."}, "notes": ["Our DFT code projects the states on free atoms' orbitals, made orthogonal by Löwdin's method, and our own script averages over energy, so counts and shares are approximate.", "A shell's centre is the mean energy of the middle 80% of its filled states, over all its element's atoms, and its marks are the means around their 10% and 90% points. Its count includes its share of the bonds, so a formally empty shell has one too.", "Energies are from the Fermi level, and states are counted down to −12 eV, or −17 for Y 4d and Al 3p. A shell may have gaps between its marks, so its centre is a mean and needn't be a level. Weight in a distant band can pull a mark far out, and the centre too.", "Densities of states are of both spins, and are converged to about 5%, except beside narrow peaks and in dips. Those at the Fermi level are averaged over about 0.1 eV, so beside a steep edge they take in its tail.", "The rest of the states lies in shells that aren't named, such as most elements' outer s, or in no orbital, as between the atoms. Most metals' empty p shells aren't projected on, so their neighbours' counts and shares take in part of that weight.", "The d shell of Y is wide enough to take in part of the neighbours' states, so its weight in the filled states and at the Fermi level can be too high."], "caution": "The crystal's structure or ground state is in some doubt; see the notes after the results.", "structure": {"cell": {"a": 9.671, "c": 23.462}, "sites": [["Y", "3a", 0, 0, 0], ["Y", "9b", 0.1229, 0.8771, 0.6587], ["Y", "9b", 0.1268, 0.8732, 0.4084], ["Y", "9b", 0.2033, 0.7967, 0.7942], ["Y", "9b", 0.2087, 0.7913, 0.9499], ["Y", "9b", 0.2091, 0.7909, 0.2], ["Mg", "9b", 0.2297, 0.7703, 0.5362], ["Ni", "3a", 0, 0, 0.203], ["Ni", "9b", 0.1444, 0.8556, 0.0598], ["Al", "3a", 0, 0, 0.7636]], "relaxed_in": "r²SCAN", "starting_structure": "a calculated one from the Materials Project"}, "values": {"filled_shells": {"Y 4d": {"electrons_per_atom": 2.1, "centre_eV": -1.28, "lower_mark_eV": -2.9, "upper_mark_eV": -0.2}, "Ni 3d": {"electrons_per_atom": 8.9, "centre_eV": -2.05, "lower_mark_eV": -2.4, "upper_mark_eV": -1.5}, "Al 3p": {"electrons_per_atom": 2.9, "centre_eV": -1.76, "lower_mark_eV": -3.7, "upper_mark_eV": -0.5}}, "states_at_the_fermi_level_per_eV_per_atom": 1.03, "mean_states_per_eV_per_atom_in_ranges_from_the_fermi_level": {"−1.5 to 0 eV": 0.8, "−0.3 to 0 eV": 0.99, "0 to 0.3 eV": 1.01, "0 to 1.5 eV": 1.02}, "shares_at_the_fermi_level_percent": {"Y 4d": 71, "Ni 3d": 5, "Al 3p": 2, "the rest": 22}, "states_at_the_fermi_level_per_eV_per_atom_of_its_element": {"Y 4d": 1.1, "Ni 3d": 0.33, "Al 3p": 0.59}}, "ground_state": {"method": "r²SCAN", "program": "our DFT code", "energy_above_hull_meV_per_atom": 0, "magnetic_order": "ferromagnetic", "kind_of_order_is_decided_in_this_method": false}, "notes_on_the_results": {"notes": ["Within 1.5 eV of the Fermi level the density of states, per eV and atom and averaged over about 0.1 eV, is highest (1.38) at +0.85 eV. It stays above half of that from −0.83 to +1.08 eV. Within 1.5 eV of the Fermi level it is lowest (0.46) at −1.35 eV.", "The remaining notes are on the crystal's structure and ground state.", "The magnetic order is undecided, since a rougher run with opposed spins, which are slight within the atomic spheres, ended near or below parallel spins and wasn't followed up. DFT often gives a metal weak moments that the real one lacks, so this one's may not be real."]}, "run_times": {"this_property": ["Our DFT code, r²SCAN single point with density of states (24 atoms, 5×5×5 k-mesh, 9×9×9 k-mesh for the density of states, spin-polarised): 7.6 min on 16 vCPUs (AMD EPYC)."]}}